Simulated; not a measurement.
{"formula": "C18H13FO2", "space_group": "P2_1", "property": "electric field gradients and quadrupole couplings", "method": {"name": "r²SCAN+rVV10", "program": "dft", "known_error": "In our tests on 74 crystals, 83 quadrupole couplings of various elements lay typically 10% from the measured ones, and within 25% four times in five, though small ones can be far off."}, "notes": ["The gradients are for atoms at rest. Vzz is the tensor's principal value of largest size. A coupling is the size of eQVzz/h, for the isotope's tabulated quadrupole moment Q (Stone, IAEA, INDC(NDS)-0833, 2021). A site's number counts its element's sites in the structure's order.", "Our tests had no ²H. Where water or a CH₃, NH₃ or NH₄ group turns, a measured coupling is an average, and can be far smaller.", "The remaining notes are on the crystal's structure and ground state.", "In a crystal of molecules, the gap in r²SCAN+rVV10 was typically 35 to 45% narrower than by G₀W₀ in our tests."], "caution": "Some of these results are doubtful; see the notes after them.", "structure": {"cell": {"a": 9.014, "b": 6.147, "c": 11.929, "beta": 104.12}, "sites": [["C", "2a", 0.0122, -0.0252, 0.3286], ["C", "2a", 0.0417, 0.0713, 0.2313], ["C", "2a", 0.081, 0.0561, 0.4378], ["C", "2a", 0.1417, 0.2489, 0.2423], ["C", "2a", 0.17, 0.3445, 0.1356], ["C", "2a", 0.1808, 0.2323, 0.4496], ["C", "2a", 0.2115, 0.3286, 0.3525], ["C", "2a", 0.2357, 0.8209, 0.9983], ["C", "2a", 0.2378, 0.9071, 0.892], ["C", "2a", 0.2875, 0.5247, 0.1465], ["C", "2a", 0.3009, 0.6164, 0.0329], ["C", "2a", 0.3085, 0.7909, 0.816], ["C", "2a", 0.3124, 0.8731, 0.7065], ["C", "2a", 0.3708, 0.5, 0.9615], ["C", "2a", 0.3752, 0.584, 0.8522], ["C", "2a", 0.3795, 0.7575, 0.6332], ["C", "2a", 0.4432, 0.4668, 0.7757], ["C", "2a", 0.4441, 0.555, 0.6709], ["H", "2a", -0.0134, 0.0132, 0.1454], ["H", "2a", 0.0655, 0.3375, 0.6816], ["H", "2a", 0.0568, -0.0185, 0.5138], ["H", "2a", 0.1448, 0.1761, 0.918], ["H", "2a", 0.1789, 0.9094, 0.0543], ["H", "2a", 0.2345, 0.2958, 0.5345], ["H", "2a", 0.2591, 0.6526, 0.2017], ["H", "2a", 0.2898, 0.4651, 0.3634], ["H", "2a", 0.2621, 0.031, 0.6811], ["H", "2a", 0.3967, 0.455, 0.1948], ["H", "2a", 0.3837, 0.8189, 0.549], ["H", "2a", 0.4211, 0.3419, 0.9872], ["H", "2a", 0.4923, 0.3081, 0.8001], ["O", "2a", 0.1016, 0.274, 0.0409], ["O", "2a", 0.1716, 0.0986, 0.8537], ["F", "2a", 0.4905, 0.9409, 0.4017]], "relaxed_in": "r²SCAN+rVV10", "starting_structure": "a measured one from the Crystallography Open Database"}, "values": {"sites": {"C1": {"Vzz_1e21_V_per_m2": 3.15, "asymmetry": 0.04}, "C2": {"Vzz_1e21_V_per_m2": 3.63, "asymmetry": 0.13}, "C3": {"Vzz_1e21_V_per_m2": 3.54, "asymmetry": 0.07}, "C4": {"Vzz_1e21_V_per_m2": 2.24, "asymmetry": 0.49}, "C5": {"Vzz_1e21_V_per_m2": 5.1, "asymmetry": 0.2}, "C6": {"Vzz_1e21_V_per_m2": 2.89, "asymmetry": 0.12}, "C7": {"Vzz_1e21_V_per_m2": 3.24, "asymmetry": 0.14}, "C8": {"Vzz_1e21_V_per_m2": 1.66, "asymmetry": 0.04}, "C9": {"Vzz_1e21_V_per_m2": -3.45, "asymmetry": 0.08}, "C10": {"Vzz_1e21_V_per_m2": 0.58, "asymmetry": 0.22}, "C11": {"Vzz_1e21_V_per_m2": 2.64, "asymmetry": 0.56}, "C12": {"Vzz_1e21_V_per_m2": 1.89, "asymmetry": 0.08}, "C13": {"Vzz_1e21_V_per_m2": 2.99, "asymmetry": 0.09}, "C14": {"Vzz_1e21_V_per_m2": 1.87, "asymmetry": 0.34}, "C15": {"Vzz_1e21_V_per_m2": 2.83, "asymmetry": 0.19}, "C16": {"Vzz_1e21_V_per_m2": 2.24, "asymmetry": 0.37}, "C17": {"Vzz_1e21_V_per_m2": 2.04, "asymmetry": 0.08}, "C18": {"Vzz_1e21_V_per_m2": -4.47, "asymmetry": 0.88}, "H1": {"Vzz_1e21_V_per_m2": 2.79, "asymmetry": 0.04, "isotope": "2H", "quadrupole_coupling_size_MHz": 0.193, "highest_NQR_line_MHz": 0.146}, "H2": {"Vzz_1e21_V_per_m2": 2.86, "asymmetry": 0.06, "isotope": "2H", "quadrupole_coupling_size_MHz": 0.198, "highest_NQR_line_MHz": 0.151}, "H3": {"Vzz_1e21_V_per_m2": 2.84, "asymmetry": 0.06, "isotope": "2H", "quadrupole_coupling_size_MHz": 0.196, "highest_NQR_line_MHz": 0.15}, "H4": {"Vzz_1e21_V_per_m2": 3.31, "asymmetry": 0.15, "isotope": "2H", "quadrupole_coupling_size_MHz": 0.229, "highest_NQR_line_MHz": 0.18}, "H5": {"Vzz_1e21_V_per_m2": 2.89, "asymmetry": 0.1, "isotope": "2H", "quadrupole_coupling_size_MHz": 0.2, "highest_NQR_line_MHz": 0.155}, "H6": {"Vzz_1e21_V_per_m2": 2.89, "asymmetry": 0.07, "isotope": "2H", "quadrupole_coupling_size_MHz": 0.2, "highest_NQR_line_MHz": 0.153}, "H7": {"Vzz_1e21_V_per_m2": 2.69, "asymmetry": 0.05, "isotope": "2H", "quadrupole_coupling_size_MHz": 0.186, "highest_NQR_line_MHz": 0.142}, "H8": {"Vzz_1e21_V_per_m2": 2.88, "asymmetry": 0.07, "isotope": "2H", "quadrupole_coupling_size_MHz": 0.199, "highest_NQR_line_MHz": 0.152}, "H9": {"Vzz_1e21_V_per_m2": 2.92, "asymmetry": 0.05, "isotope": "2H", "quadrupole_coupling_size_MHz": 0.202, "highest_NQR_line_MHz": 0.154}, "H10": {"Vzz_1e21_V_per_m2": 2.63, "asymmetry": 0.03, "isotope": "2H", "quadrupole_coupling_size_MHz": 0.182, "highest_NQR_line_MHz": 0.138}, "H11": {"Vzz_1e21_V_per_m2": 2.88, "asymmetry": 0.07, "isotope": "2H", "quadrupole_coupling_size_MHz": 0.199, "highest_NQR_line_MHz": 0.153}, "H12": {"Vzz_1e21_V_per_m2": 2.84, "asymmetry": 0.09, "isotope": "2H", "quadrupole_coupling_size_MHz": 0.197, "highest_NQR_line_MHz": 0.152}, "H13": {"Vzz_1e21_V_per_m2": 2.94, "asymmetry": 0.07, "isotope": "2H", "quadrupole_coupling_size_MHz": 0.203, "highest_NQR_line_MHz": 0.156}, "O1": {"Vzz_1e21_V_per_m2": -17.5, "asymmetry": 0.15, "Vzz_axis": "at 88° to its shortest bond (to C)", "isotope": "17O", "quadrupole_coupling_size_MHz": 10.9, "highest_NQR_line_MHz": 3.24}, "O2": {"Vzz_1e21_V_per_m2": 14.8, "asymmetry": 0.67, "Vzz_axis": "at 46° to the line to its nearest atom, an H", "isotope": "17O", "quadrupole_coupling_size_MHz": 9.16, "highest_NQR_line_MHz": 2.56}, "F": {"Vzz_1e21_V_per_m2": 27.3, "asymmetry": 0.16}}}, "ground_state": {"method": "r²SCAN+rVV10", "program": "dft", "energy_above_hull_meV_per_atom": 197, "magnetic_order": "none"}, "notes_on_the_results": {"notes": ["By Löwdin's projections, O1's p orbital along the axis of Vzz holds 1.85 electrons, and the two across it 1.45 each on average; O2's p orbital along the axis of Vzz holds 1.34 electrons, and the two across it 1.76 each on average. These counts move charge from anions to cations, so they compare only between sites with like neighbours, and to about 0.03 electron. In our tests such counts followed large changes of a gradient, but not always those of about 10%.", "Where the asymmetry is near 1, Vzz's sign and axis say little.", "The remaining notes are on the crystal's structure and ground state.", "Its volume ends 6% smaller than in the measured structure from which it began. The calculation leaves out thermal and zero-point expansion."]}, "run_times": {"this_property": ["r²SCAN+rVV10 single point with electric field gradients (68 atoms, 60 k-points): 47 s on 16 vCPUs (Intel Xeon).", "r²SCAN+rVV10 single point (68 atoms, 60 k-points): 67 s on 16 vCPUs (Intel Xeon).", "Together these used 30 vCPU-minutes."]}}